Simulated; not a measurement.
{"material": "amorphous Hf₀.₇Ta₀.₃O₂.₁₅ on 4H-SiC", "family": "amorphous insulators on GaN and silicon carbide", "design": {"channel": "4H-SiC", "host": "Hf", "guest": "Ta", "share": 0.3, "nitrogen": 0}, "what": "one periodic stack of amorphous Hf₀.₇Ta₀.₃O₂.₁₅ and 4H-SiC(0001), with two interfaces", "formula": "Hf19Ta8C120H24O70Si120", "method": "Quenched from the melt with the learned potential PET-MAD, and partly relaxed in r²SCAN with the channel's inner planes held. The barriers use this stack's line-up, HSE06 edges for the channel, and dielectric-dependent PBE0 edges for the vibrating glass. The channel is two mirrored halves, whose backs are capped with hydrogen and face each other across a gap.", "check_against_measurements": {"summary": "Barriers for holes were compared with 18 photoemission values from three groups, mostly of simple oxides on GaN. A change of insulator within one group's values was 0.63 eV off, against 1.03 eV for predicting no change, but among the metal oxides alone it was hardly better than predicting no change. Barriers for electrons failed the same check (1.6 eV off, no better than no change), and oxynitrides, the interface's own dipole and the other properties are unchecked.", "properties": {"barrier for holes": {"bar": "missed, with an error in a change of 0.63 eV, where 0.5 was allowed and predicting no change gives 1.03", "least_change_taken_as_resolved": "0.65 eV"}}, "failed": {"barrier for electrons": "an error in a change of 1.63 eV, against a bar of 0.50 and 1.60 for predicting no change"}}, "known_limit": "Against 12 measured cases on GaN and SiC, ten of this method's conduction edges were within about 0.8 eV, as often high as low. MgO's was about 3 eV too low, and that of an oxide of Al and Ti 1.5 eV too high. So a change in the barrier for electrons between insulators was no better than predicting none.", "caveats": ["By our own rule, a cell is partly crystallised if its cations' strongest Bragg peak is over half a perfect crystal's. Glassy ones have 0.15 to 0.4 of it, and some lie between.", "The hybrid's gaps of these glasses can miss those of real films by about 2 eV either way. Silica's is 9.9 eV against a measured 8.9 (Afanas'ev and Stesmans, 2000), and MgO's barriers on GaN are 2.3 eV for holes and 0.1 for electrons, against a measured 1.2 and 2.8 (Supardan and colleagues, 2019)."], "against_photoemission": "This very pair wasn't compared. In the check's HfO₂ on 4H-SiC, the insulator's conduction edge over the channel's valence edge is 0.23 eV above one group's measured value, and the barrier for holes is 0.57 eV above one group's measured value. This design may miss by another amount.", "quench_ps": 13.8, "partly_crystallised": false, "strongest_bragg_peak_of_the_cations": 0.443, "barriers_ev": {"electrons": 0.565, "holes": 2.054}, "r2scan_gap_at_one_k_point_ev": 2.655, "largest_force_left_ev_angstrom": 0.414, "structure_from_learned_potential": {"lattice_angstrom": [[9.228, 5.328, 0.0], [-9.228, 5.328, 0.0], [0.0, 0.0, 43.908]], "sites_fractional": [["Si", 0.0027, 0.4975, 0.6245], ["Si", 0.1639, 0.832, 0.6243], ["Si", 0.9953, 0.9969, 0.6236], ["Si", 0.1691, 0.3303, 0.6223], ["Si", 0.3358, 0.6632, 0.625], ["Si", 0.3332, 0.1589, 0.6258], ["Si", 0.5014, 0.4978, 0.6242], ["Si", 0.6685, 0.8335, 0.6248], ["Si", 0.4957, 0.992, 0.6246], ["Si", 0.6672, 0.3313, 0.6246], ["Si", 0.8339, 0.6638, 0.622], ["Si", 0.8324, 0.1634, 0.6222], ["C", 0.1679, 0.6654, 0.6111], ["C", 0.3316, 0.9948, 0.6095], ["C", 0.1662, 0.1618, 0.6107], ["C", 0.335, 0.4976, 0.6097], ["C", 0.5008, 0.8292, 0.61], ["C", 0.4991, 0.3296, 0.6106], ["C", 0.667, 0.6658, 0.6098], ["C", 0.8322, 0.9974, 0.6088], ["C", 0.6638, 0.1631, 0.6106], ["C", 0.8358, 0.4969, 0.6099], ["C", 0.999, 0.8324, 0.6094], ["C", 0.0014, 0.3319, 0.6095], ["Si", 0.1671, 0.6668, 0.5673], ["Si", 0.3331, 0.9991, 0.5669], ["Si", 0.1667, 0.1656, 0.567], ["Si", 0.334, 0.4999, 0.5667], ["Si", 0.5, 0.8325, 0.567], ["Si", 0.4995, 0.3324, 0.5673], ["Si", 0.6663, 0.6667, 0.5668], ["Si", 0.8328, 0.9991, 0.5663], ["Si", 0.6654, 0.1659, 0.5671], ["Si", 0.8339, 0.4992, 0.5667], ["Si", 0.0001, 0.8336, 0.5665], ["Si", 0.0002, 0.3334, 0.5665], ["C", 0.1667, 0.5, 0.5526], ["C", 0.3333, 0.8333, 0.5526], ["C", 0.1667, 1.0, 0.5526], ["C", 0.3333, 0.3333, 0.5526], ["C", 0.5, 0.6667, 0.5526], ["C", 0.5, 0.1667, 0.5526], ["C", 0.6667, 0.5, 0.5526], ["C", 0.8333, 0.8333, 0.5526], ["C", 0.6667, 1.0, 0.5526], ["C", 0.8333, 0.3333, 0.5526], ["C", 0.0, 0.6667, 0.5526], ["C", 0.0, 0.1667, 0.5526], ["Si", 0.1667, 0.5, 0.5094], ["Si", 0.3333, 0.8333, 0.5094], ["Si", 0.1667, 1.0, 0.5094], ["Si", 0.3333, 0.3333, 0.5094], ["Si", 0.5, 0.6667, 0.5094], ["Si", 0.5, 0.1667, 0.5094], ["Si", 0.6667, 0.5, 0.5094], ["Si", 0.8333, 0.8333, 0.5094], ["Si", 0.6667, 1.0, 0.5094], ["Si", 0.8333, 0.3333, 0.5094], ["Si", 0.0, 0.6667, 0.5094], ["Si", 0.0, 0.1667, 0.5094], ["C", 0.1667, 0.6667, 0.4951], ["C", 0.3333, 0.0, 0.4951], ["C", 0.1667, 0.1667, 0.4951], ["C", 0.3333, 0.5, 0.4951], ["C", 0.5, 0.8333, 0.4951], ["C", 0.5, 0.3333, 0.4951], ["C", 0.6667, 0.6667, 0.4951], ["C", 0.8333, 0.0, 0.4951], ["C", 0.6667, 0.1667, 0.4951], ["C", 0.8333, 0.5, 0.4951], ["C", 0.0, 0.8333, 0.4951], ["C", 0.0, 0.3333, 0.4951], ["Si", 0.1667, 0.6667, 0.4521], ["Si", 0.3333, 0.0, 0.4521], ["Si", 0.1667, 0.1667, 0.4521], ["Si", 0.3333, 0.5, 0.4521], ["Si", 0.5, 0.8333, 0.4521], ["Si", 0.5, 0.3333, 0.4521], ["Si", 0.6667, 0.6667, 0.4521], ["Si", 0.8333, 0.0, 0.4521], ["Si", 0.6667, 0.1667, 0.4521], ["Si", 0.8333, 0.5, 0.4521], ["Si", 0.0, 0.8333, 0.4521], ["Si", 0.0, 0.3333, 0.4521], ["C", 1.0, 0.5, 0.4379], ["C", 0.1667, 0.8333, 0.4379], ["C", 0.0, 0.0, 0.4379], ["C", 0.1667, 0.3333, 0.4379], ["C", 0.3333, 0.6667, 0.4379], ["C", 0.3333, 0.1667, 0.4379], ["C", 0.5, 0.5, 0.4379], ["C", 0.6667, 0.8333, 0.4379], ["C", 0.5, 1.0, 0.4379], ["C", 0.6667, 0.3333, 0.4379], ["C", 0.8333, 0.6667, 0.4379], ["C", 0.8333, 0.1667, 0.4379], ["Si", 1.0, 0.5, 0.3948], ["Si", 0.1667, 0.8333, 0.3948], ["Si", 0.0, 0.0, 0.3948], ["Si", 0.1667, 0.3333, 0.3948], ["Si", 0.3333, 0.6667, 0.3948], ["Si", 0.3333, 0.1667, 0.3948], ["Si", 0.5, 0.5, 0.3948], ["Si", 0.6667, 0.8333, 0.3948], ["Si", 0.5, 1.0, 0.3948], ["Si", 0.6667, 0.3333, 0.3948], ["Si", 0.8333, 0.6667, 0.3948], ["Si", 0.8333, 0.1667, 0.3948], ["C", 0.1667, 0.6667, 0.3804], ["C", 0.3333, 0.0, 0.3804], ["C", 0.1667, 0.1667, 0.3804], ["C", 0.3333, 0.5, 0.3804], ["C", 0.5, 0.8333, 0.3804], ["C", 0.5, 0.3333, 0.3804], ["C", 0.6667, 0.6667, 0.3804], ["C", 0.8333, 0.0, 0.3804], ["C", 0.6667, 0.1667, 0.3804], ["C", 0.8333, 0.5, 0.3804], ["C", 0.0, 0.8333, 0.3804], ["C", 0.0, 0.3333, 0.3804], ["H", 0.1667, 0.6667, 0.356], ["H", 0.3333, 0.0, 0.356], ["H", 0.1667, 0.1667, 0.356], ["H", 0.3333, 0.5, 0.356], ["H", 0.5, 0.8333, 0.356], ["H", 0.5, 0.3333, 0.356], ["H", 0.6667, 0.6667, 0.356], ["H", 0.8333, 0.0, 0.356], ["H", 0.6667, 0.1667, 0.356], ["H", 0.8333, 0.5, 0.356], ["H", 0.0, 0.8333, 0.356], ["H", 0.0, 0.3333, 0.356], ["Si", 0.9991, 0.5028, 0.9986], ["Si", 0.1648, 0.8374, 0.9984], ["Si", 0.0008, 0.0074, 0.9997], ["Si", 0.1709, 0.3422, 0.9995], ["Si", 0.3368, 0.6759, 0.0005], ["Si", 0.3342, 0.1693, 0.0003], ["Si", 0.5013, 0.5064, 0.0007], ["Si", 0.6677, 0.8392, 0.9994], ["Si", 0.5013, 0.0055, 0.9995], ["Si", 0.6643, 0.3383, 0.9986], ["Si", 0.8319, 0.6701, 0.9993], ["Si", 0.8335, 0.1703, 0.9985], ["C", 0.1659, 0.6708, 0.013], ["C", 0.3333, 0.0019, 0.014], ["C", 0.1693, 0.1736, 0.0138], ["C", 0.3351, 0.5065, 0.0144], ["C", 0.5024, 0.8406, 0.0145], ["C", 0.4996, 0.3375, 0.0142], ["C", 0.6671, 0.6719, 0.0143], ["C", 0.8338, 0.0052, 0.0138], ["C", 0.6679, 0.1726, 0.0131], ["C", 0.8324, 0.5025, 0.0133], ["C", 0.999, 0.8374, 0.0135], ["C", 0.001, 0.3362, 0.0134], ["Si", 0.1662, 0.6674, 0.0567], ["Si", 0.3332, 0.9998, 0.0571], ["Si", 0.1671, 0.1681, 0.0571], ["Si", 0.3335, 0.5009, 0.0574], ["Si", 0.5005, 0.8348, 0.0573], ["Si", 0.5001, 0.334, 0.0573], ["Si", 0.6669, 0.6678, 0.0572], ["Si", 0.8333, 0.0009, 0.057], ["Si", 0.6671, 0.1679, 0.0568], ["Si", 0.8331, 0.5001, 0.0568], ["Si", 0.9997, 0.8338, 0.0568], ["Si", 0.0, 0.3335, 0.0568], ["C", 0.1667, 0.5, 0.0716], ["C", 0.3333, 0.8333, 0.0716], ["C", 0.1667, 1.0, 0.0716], ["C", 0.3333, 0.3333, 0.0716], ["C", 0.5, 0.6667, 0.0716], ["C", 0.5, 0.1667, 0.0716], ["C", 0.6667, 0.5, 0.0716], ["C", 0.8333, 0.8333, 0.0716], ["C", 0.6667, 1.0, 0.0716], ["C", 0.8333, 0.3333, 0.0716], ["C", 0.0, 0.6667, 0.0716], ["C", 0.0, 0.1667, 0.0716], ["Si", 0.1667, 0.5, 0.1147], ["Si", 0.3333, 0.8333, 0.1147], ["Si", 0.1667, 1.0, 0.1147], ["Si", 0.3333, 0.3333, 0.1147], ["Si", 0.5, 0.6667, 0.1147], ["Si", 0.5, 0.1667, 0.1147], ["Si", 0.6667, 0.5, 0.1147], ["Si", 0.8333, 0.8333, 0.1147], ["Si", 0.6667, 1.0, 0.1147], ["Si", 0.8333, 0.3333, 0.1147], ["Si", 0.0, 0.6667, 0.1147], ["Si", 0.0, 0.1667, 0.1147], ["C", 0.1667, 0.6667, 0.1291], ["C", 0.3333, 0.0, 0.1291], ["C", 0.1667, 0.1667, 0.1291], ["C", 0.3333, 0.5, 0.1291], ["C", 0.5, 0.8333, 0.1291], ["C", 0.5, 0.3333, 0.1291], ["C", 0.6667, 0.6667, 0.1291], ["C", 0.8333, 0.0, 0.1291], ["C", 0.6667, 0.1667, 0.1291], ["C", 0.8333, 0.5, 0.1291], ["C", 0.0, 0.8333, 0.1291], ["C", 0.0, 0.3333, 0.1291], ["Si", 0.1667, 0.6667, 0.172], ["Si", 0.3333, 0.0, 0.172], ["Si", 0.1667, 0.1667, 0.172], ["Si", 0.3333, 0.5, 0.172], ["Si", 0.5, 0.8333, 0.172], ["Si", 0.5, 0.3333, 0.172], ["Si", 0.6667, 0.6667, 0.172], ["Si", 0.8333, 0.0, 0.172], ["Si", 0.6667, 0.1667, 0.172], ["Si", 0.8333, 0.5, 0.172], ["Si", 0.0, 0.8333, 0.172], ["Si", 0.0, 0.3333, 0.172], ["C", 1.0, 0.5, 0.1862], ["C", 0.1667, 0.8333, 0.1862], ["C", 0.0, 0.0, 0.1862], ["C", 0.1667, 0.3333, 0.1862], ["C", 0.3333, 0.6667, 0.1862], ["C", 0.3333, 0.1667, 0.1862], ["C", 0.5, 0.5, 0.1862], ["C", 0.6667, 0.8333, 0.1862], ["C", 0.5, 1.0, 0.1862], ["C", 0.6667, 0.3333, 0.1862], ["C", 0.8333, 0.6667, 0.1862], ["C", 0.8333, 0.1667, 0.1862], ["Si", 1.0, 0.5, 0.2294], ["Si", 0.1667, 0.8333, 0.2294], ["Si", 0.0, 0.0, 0.2294], ["Si", 0.1667, 0.3333, 0.2294], ["Si", 0.3333, 0.6667, 0.2294], ["Si", 0.3333, 0.1667, 0.2294], ["Si", 0.5, 0.5, 0.2294], ["Si", 0.6667, 0.8333, 0.2294], ["Si", 0.5, 1.0, 0.2294], ["Si", 0.6667, 0.3333, 0.2294], ["Si", 0.8333, 0.6667, 0.2294], ["Si", 0.8333, 0.1667, 0.2294], ["C", 0.1667, 0.6667, 0.2437], ["C", 0.3333, 0.0, 0.2437], ["C", 0.1667, 0.1667, 0.2437], ["C", 0.3333, 0.5, 0.2437], ["C", 0.5, 0.8333, 0.2437], ["C", 0.5, 0.3333, 0.2437], ["C", 0.6667, 0.6667, 0.2437], ["C", 0.8333, 0.0, 0.2437], ["C", 0.6667, 0.1667, 0.2437], ["C", 0.8333, 0.5, 0.2437], ["C", 0.0, 0.8333, 0.2437], ["C", 0.0, 0.3333, 0.2437], ["H", 0.1667, 0.6667, 0.2681], ["H", 0.3333, 0.0, 0.2681], ["H", 0.1667, 0.1667, 0.2681], ["H", 0.3333, 0.5, 0.2681], ["H", 0.5, 0.8333, 0.2681], ["H", 0.5, 0.3333, 0.2681], ["H", 0.6667, 0.6667, 0.2681], ["H", 0.8333, 0.0, 0.2681], ["H", 0.6667, 0.1667, 0.2681], ["H", 0.8333, 0.5, 0.2681], ["H", 0.0, 0.8333, 0.2681], ["H", 0.0, 0.3333, 0.2681], ["Ta", 0.9225, 0.7415, 0.8785], ["O", 0.1596, 0.8487, 0.9611], ["Hf", 0.1379, 0.9881, 0.9353], ["O", 0.9252, 0.0725, 0.8419], ["O", 0.018, 0.4906, 0.6628], ["O", 0.546, 0.1835, 0.7791], ["Hf", 0.3541, 0.5418, 0.7594], ["O", 0.8081, 0.6697, 0.7153], ["O", 0.5619, 0.2928, 0.8355], ["O", 0.245, 0.6392, 0.8413], ["O", 0.7695, 0.0306, 0.8975], ["O", 0.2427, 0.5187, 0.7189], ["O", 0.667, 0.8502, 0.9625], ["O", 0.0474, 0.228, 0.9028], ["O", 0.7358, 0.7197, 0.9023], ["Hf", 0.4946, 0.7791, 0.6951], ["O", 0.6737, 0.5556, 0.8564], ["O", 0.4345, 0.545, 0.8417], ["O", 0.6011, 0.4229, 0.7293], ["O", 0.6796, 0.3515, 0.6617], ["Ta", 0.0659, 0.9701, 0.7596], ["O", 0.5013, 0.5114, 0.9627], ["O", 0.3302, 0.1356, 0.6619], ["O", 0.0145, 0.025, 0.9629], ["O", 0.457, 0.1471, 0.7172], ["O", 0.5301, 0.6519, 0.7257], ["O", 0.5615, 0.6783, 0.7875], ["Hf", 0.6166, 0.9386, 0.9278], ["O", 0.6403, 0.8083, 0.8465], ["O", 0.1018, 0.7467, 0.882], ["Hf", 0.4549, 0.7607, 0.8201], ["O", 0.5927, 0.3314, 0.9053], ["O", 0.3112, 0.6668, 0.7849], ["O", 0.676, 0.8472, 0.6625], ["O", 0.8144, 0.656, 0.9624], ["O", 0.146, 0.8356, 0.6619], ["Hf", 0.0931, 0.5578, 0.8744], ["O", 0.4771, 0.9676, 0.6614], ["O", 0.8976, 0.3586, 0.8956], ["O", 0.1062, 0.8565, 0.785], ["O", 0.8366, 0.1554, 0.6589], ["O", 0.9156, 0.5543, 0.8458], ["O", 0.5446, 0.0598, 0.9065], ["O", 0.9068, 0.8018, 0.8368], ["O", 0.9388, 0.9658, 0.7191], ["O", 0.1815, 0.5177, 0.9107], ["O", 0.7212, 0.5309, 0.7923], ["O", 0.1757, 0.3363, 0.6603], ["Hf", 0.6654, 0.4971, 0.6866], ["O", 0.0367, 0.3715, 0.8459], ["O", 0.9837, 0.0546, 0.7829], ["Ta", 0.4855, 0.1614, 0.9307], ["O", 0.8522, 0.789, 0.7739], ["O", 0.5108, 0.0181, 0.9615], ["Hf", 0.9957, 0.3366, 0.9354], ["O", 0.3532, 0.6864, 0.9635], ["Ta", 0.8485, 0.048, 0.6929], ["Hf", 0.331, 0.9775, 0.6918], ["O", 0.8367, 0.6608, 0.6596], ["Hf", 0.5437, 0.4591, 0.8196], ["O", 0.7441, 0.2098, 0.8507], ["Hf", 0.3523, 0.5454, 0.935], ["Ta", 0.4583, 0.244, 0.7519], ["Hf", 0.6721, 0.6238, 0.7552], ["O", 0.3683, 0.8349, 0.7133], ["Hf", 0.7337, 0.3857, 0.8694], ["O", 0.9958, 0.5402, 0.7869], ["O", 0.14, 0.9035, 0.7191], ["Hf", 0.9338, 0.6711, 0.8039], ["O", 0.1808, 0.3857, 0.7786], ["O", 0.8362, 0.1744, 0.9605], ["O", 0.0051, 0.9129, 0.8999], ["O", 0.994, 0.4895, 0.9617], ["O", 0.9754, 0.2462, 0.7087], ["O", 0.3415, 0.652, 0.6621], ["Ta", 0.909, 0.1838, 0.8725], ["O", 0.4309, 0.9287, 0.8301], ["O", 0.4882, 0.7428, 0.9057], ["Hf", 0.1227, 0.4867, 0.8073], ["O", 0.2538, 0.14, 0.7563], ["Hf", 0.6715, 0.5266, 0.9321], ["Ta", 0.5698, 0.6549, 0.8771], ["Ta", 0.1096, 0.4165, 0.6891], ["O", 0.9717, 0.9841, 0.6617], ["O", 0.4539, 0.4168, 0.7731], ["O", 0.8369, 0.5585, 0.9022], ["O", 0.5178, 0.5061, 0.6616], ["O", 0.1822, 0.3667, 0.961], ["O", 0.3344, 0.1572, 0.9628], ["Hf", 0.8175, 0.923, 0.8119], ["O", 0.4719, 0.4931, 0.9059], ["O", 0.315, 0.0935, 0.909], ["Hf", 0.9745, 0.8283, 0.6909], ["O", 0.6667, 0.9798, 0.8013], ["Hf", 0.5913, 0.1097, 0.8183], ["O", 0.6418, 0.339, 0.9607], ["O", 0.6767, 0.972, 0.7117]]}, "structure_after_r2scan": {"lattice_angstrom": [[9.228, 5.328, 0.0], [-9.228, 5.328, 0.0], [0.0, 0.0, 43.908]], "sites_fractional": [["Si", 0.0011, 0.4961, 0.6248], ["Si", 0.1622, 0.8306, 0.6246], ["Si", 0.9948, 0.9956, 0.6239], ["Si", 0.1678, 0.3288, 0.6225], ["Si", 0.3367, 0.6637, 0.625], ["Si", 0.3323, 0.1586, 0.6262], ["Si", 0.5, 0.497, 0.6245], ["Si", 0.6671, 0.8342, 0.6244], ["Si", 0.4949, 0.9919, 0.6247], ["Si", 0.6667, 0.3297, 0.6244], ["Si", 0.8324, 0.6627, 0.6219], ["Si", 0.8346, 0.1652, 0.6227], ["C", 0.1671, 0.6646, 0.6116], ["C", 0.3306, 0.9944, 0.6098], ["C", 0.1658, 0.1611, 0.6107], ["C", 0.3337, 0.4965, 0.6099], ["C", 0.5002, 0.8301, 0.6097], ["C", 0.4985, 0.329, 0.6108], ["C", 0.6658, 0.6657, 0.6101], ["C", 0.8321, 0.998, 0.6091], ["C", 0.6643, 0.1621, 0.6108], ["C", 0.8348, 0.4961, 0.6098], ["C", 0.9981, 0.8311, 0.6094], ["C", 0.0017, 0.3322, 0.6093], ["Si", 0.1669, 0.6666, 0.5675], ["Si", 0.3328, 0.9989, 0.5671], ["Si", 0.1666, 0.1653, 0.5671], ["Si", 0.3337, 0.4995, 0.5669], ["Si", 0.5, 0.8328, 0.5669], ["Si", 0.4992, 0.3321, 0.5674], ["Si", 0.6661, 0.6668, 0.5669], ["Si", 0.8328, 0.9993, 0.5665], ["Si", 0.6656, 0.1655, 0.5672], ["Si", 0.8339, 0.499, 0.5668], ["Si", 1.0, 0.8334, 0.5666], ["Si", 0.0003, 0.3336, 0.5665], ["C", 0.1667, 0.5, 0.5526], ["C", 0.3333, 0.8333, 0.5526], ["C", 0.1667, 1.0, 0.5526], ["C", 0.3333, 0.3333, 0.5526], ["C", 0.5, 0.6667, 0.5526], ["C", 0.5, 0.1667, 0.5526], ["C", 0.6667, 0.5, 0.5526], ["C", 0.8333, 0.8333, 0.5526], ["C", 0.6667, 1.0, 0.5526], ["C", 0.8333, 0.3333, 0.5526], ["C", 0.0, 0.6667, 0.5526], ["C", 0.0, 0.1667, 0.5526], ["Si", 0.1667, 0.5, 0.5094], ["Si", 0.3333, 0.8333, 0.5094], ["Si", 0.1667, 1.0, 0.5094], ["Si", 0.3333, 0.3333, 0.5094], ["Si", 0.5, 0.6667, 0.5094], ["Si", 0.5, 0.1667, 0.5094], ["Si", 0.6667, 0.5, 0.5094], ["Si", 0.8333, 0.8333, 0.5094], ["Si", 0.6667, 1.0, 0.5094], ["Si", 0.8333, 0.3333, 0.5094], ["Si", 0.0, 0.6667, 0.5094], ["Si", 0.0, 0.1667, 0.5094], ["C", 0.1667, 0.6667, 0.4951], ["C", 0.3333, 0.0, 0.4951], ["C", 0.1667, 0.1667, 0.4951], ["C", 0.3333, 0.5, 0.4951], ["C", 0.5, 0.8333, 0.4951], ["C", 0.5, 0.3333, 0.4951], ["C", 0.6667, 0.6667, 0.4951], ["C", 0.8333, 0.0, 0.4951], ["C", 0.6667, 0.1667, 0.4951], ["C", 0.8333, 0.5, 0.4951], ["C", 0.0, 0.8333, 0.4951], ["C", 0.0, 0.3333, 0.4951], ["Si", 0.1667, 0.6667, 0.4521], ["Si", 0.3333, 0.0, 0.4521], ["Si", 0.1667, 0.1667, 0.4521], ["Si", 0.3333, 0.5, 0.4521], ["Si", 0.5, 0.8333, 0.4521], ["Si", 0.5, 0.3333, 0.4521], ["Si", 0.6667, 0.6667, 0.4521], ["Si", 0.8333, 0.0, 0.4521], ["Si", 0.6667, 0.1667, 0.4521], ["Si", 0.8333, 0.5, 0.4521], ["Si", 0.0, 0.8333, 0.4521], ["Si", 0.0, 0.3333, 0.4521], ["C", 1.0, 0.5, 0.4379], ["C", 0.1667, 0.8333, 0.4379], ["C", 0.0, 0.0, 0.4379], ["C", 0.1667, 0.3333, 0.4379], ["C", 0.3333, 0.6667, 0.4379], ["C", 0.3333, 0.1667, 0.4379], ["C", 0.5, 0.5, 0.4379], ["C", 0.6667, 0.8333, 0.4379], ["C", 0.5, 1.0, 0.4379], ["C", 0.6667, 0.3333, 0.4379], ["C", 0.8333, 0.6667, 0.4379], ["C", 0.8333, 0.1667, 0.4379], ["Si", 1.0, 0.5, 0.3948], ["Si", 0.1667, 0.8333, 0.3948], ["Si", 0.0, 0.0, 0.3948], ["Si", 0.1667, 0.3333, 0.3948], ["Si", 0.3333, 0.6667, 0.3948], ["Si", 0.3333, 0.1667, 0.3948], ["Si", 0.5, 0.5, 0.3948], ["Si", 0.6667, 0.8333, 0.3948], ["Si", 0.5, 1.0, 0.3948], ["Si", 0.6667, 0.3333, 0.3948], ["Si", 0.8333, 0.6667, 0.3948], ["Si", 0.8333, 0.1667, 0.3948], ["C", 0.1667, 0.6667, 0.3804], ["C", 0.3333, 0.0, 0.3804], ["C", 0.1667, 0.1667, 0.3804], ["C", 0.3333, 0.5, 0.3804], ["C", 0.5, 0.8333, 0.3804], ["C", 0.5, 0.3333, 0.3804], ["C", 0.6667, 0.6667, 0.3804], ["C", 0.8333, 0.0, 0.3804], ["C", 0.6667, 0.1667, 0.3804], ["C", 0.8333, 0.5, 0.3804], ["C", 0.0, 0.8333, 0.3804], ["C", 0.0, 0.3333, 0.3804], ["H", 0.1667, 0.6667, 0.356], ["H", 0.3333, 0.0, 0.356], ["H", 0.1667, 0.1667, 0.356], ["H", 0.3333, 0.5, 0.356], ["H", 0.5, 0.8333, 0.356], ["H", 0.5, 0.3333, 0.356], ["H", 0.6667, 0.6667, 0.356], ["H", 0.8333, 0.0, 0.356], ["H", 0.6667, 0.1667, 0.356], ["H", 0.8333, 0.5, 0.356], ["H", 0.0, 0.8333, 0.356], ["H", 0.0, 0.3333, 0.356], ["Si", 0.9984, 0.5008, 0.9992], ["Si", 0.1636, 0.8354, 0.9991], ["Si", 0.9999, 0.0051, 0.0001], ["Si", 0.1695, 0.34, 0.0003], ["Si", 0.336, 0.674, 0.0009], ["Si", 0.333, 0.1676, 0.0004], ["Si", 0.5006, 0.5047, 0.0011], ["Si", 0.6673, 0.838, 0.0], ["Si", 0.5001, 0.0032, 0.0001], ["Si", 0.6635, 0.3358, 0.9994], ["Si", 0.8309, 0.6675, 0.9999], ["Si", 0.8329, 0.1685, 0.9993], ["C", 0.1653, 0.6692, 0.0132], ["C", 0.3324, 0.0005, 0.0142], ["C", 0.1683, 0.1718, 0.0139], ["C", 0.3344, 0.5049, 0.0147], ["C", 0.5016, 0.8388, 0.0148], ["C", 0.4986, 0.3359, 0.0143], ["C", 0.6665, 0.6706, 0.0145], ["C", 0.8336, 0.0035, 0.0142], ["C", 0.6669, 0.1704, 0.0135], ["C", 0.832, 0.5007, 0.0137], ["C", 0.998, 0.8355, 0.0138], ["C", 0.0003, 0.3348, 0.014], ["Si", 0.1662, 0.6672, 0.0568], ["Si", 0.333, 0.9995, 0.0572], ["Si", 0.167, 0.1677, 0.0572], ["Si", 0.3334, 0.5006, 0.0575], ["Si", 0.5003, 0.8345, 0.0574], ["Si", 0.4997, 0.3336, 0.0573], ["Si", 0.6667, 0.6675, 0.0573], ["Si", 0.8334, 0.0006, 0.0571], ["Si", 0.667, 0.1675, 0.057], ["Si", 0.8329, 0.4996, 0.0569], ["Si", 0.9994, 0.8334, 0.0569], ["Si", 0.9999, 0.3332, 0.0571], ["C", 0.1667, 0.5, 0.0716], ["C", 0.3333, 0.8333, 0.0716], ["C", 0.1667, 1.0, 0.0716], ["C", 0.3333, 0.3333, 0.0716], ["C", 0.5, 0.6667, 0.0716], ["C", 0.5, 0.1667, 0.0716], ["C", 0.6667, 0.5, 0.0716], ["C", 0.8333, 0.8333, 0.0716], ["C", 0.6667, 1.0, 0.0716], ["C", 0.8333, 0.3333, 0.0716], ["C", 0.0, 0.6667, 0.0716], ["C", 0.0, 0.1667, 0.0716], ["Si", 0.1667, 0.5, 0.1147], ["Si", 0.3333, 0.8333, 0.1147], ["Si", 0.1667, 1.0, 0.1147], ["Si", 0.3333, 0.3333, 0.1147], ["Si", 0.5, 0.6667, 0.1147], ["Si", 0.5, 0.1667, 0.1147], ["Si", 0.6667, 0.5, 0.1147], ["Si", 0.8333, 0.8333, 0.1147], ["Si", 0.6667, 1.0, 0.1147], ["Si", 0.8333, 0.3333, 0.1147], ["Si", 0.0, 0.6667, 0.1147], ["Si", 0.0, 0.1667, 0.1147], ["C", 0.1667, 0.6667, 0.1291], ["C", 0.3333, 0.0, 0.1291], ["C", 0.1667, 0.1667, 0.1291], ["C", 0.3333, 0.5, 0.1291], ["C", 0.5, 0.8333, 0.1291], ["C", 0.5, 0.3333, 0.1291], ["C", 0.6667, 0.6667, 0.1291], ["C", 0.8333, 0.0, 0.1291], ["C", 0.6667, 0.1667, 0.1291], ["C", 0.8333, 0.5, 0.1291], ["C", 0.0, 0.8333, 0.1291], ["C", 0.0, 0.3333, 0.1291], ["Si", 0.1667, 0.6667, 0.172], ["Si", 0.3333, 0.0, 0.172], ["Si", 0.1667, 0.1667, 0.172], ["Si", 0.3333, 0.5, 0.172], ["Si", 0.5, 0.8333, 0.172], ["Si", 0.5, 0.3333, 0.172], ["Si", 0.6667, 0.6667, 0.172], ["Si", 0.8333, 0.0, 0.172], ["Si", 0.6667, 0.1667, 0.172], ["Si", 0.8333, 0.5, 0.172], ["Si", 0.0, 0.8333, 0.172], ["Si", 0.0, 0.3333, 0.172], ["C", 1.0, 0.5, 0.1862], ["C", 0.1667, 0.8333, 0.1862], ["C", 0.0, 0.0, 0.1862], ["C", 0.1667, 0.3333, 0.1862], ["C", 0.3333, 0.6667, 0.1862], ["C", 0.3333, 0.1667, 0.1862], ["C", 0.5, 0.5, 0.1862], ["C", 0.6667, 0.8333, 0.1862], ["C", 0.5, 1.0, 0.1862], ["C", 0.6667, 0.3333, 0.1862], ["C", 0.8333, 0.6667, 0.1862], ["C", 0.8333, 0.1667, 0.1862], ["Si", 1.0, 0.5, 0.2294], ["Si", 0.1667, 0.8333, 0.2294], ["Si", 0.0, 0.0, 0.2294], ["Si", 0.1667, 0.3333, 0.2294], ["Si", 0.3333, 0.6667, 0.2294], ["Si", 0.3333, 0.1667, 0.2294], ["Si", 0.5, 0.5, 0.2294], ["Si", 0.6667, 0.8333, 0.2294], ["Si", 0.5, 1.0, 0.2294], ["Si", 0.6667, 0.3333, 0.2294], ["Si", 0.8333, 0.6667, 0.2294], ["Si", 0.8333, 0.1667, 0.2294], ["C", 0.1667, 0.6667, 0.2437], ["C", 0.3333, 0.0, 0.2437], ["C", 0.1667, 0.1667, 0.2437], ["C", 0.3333, 0.5, 0.2437], ["C", 0.5, 0.8333, 0.2437], ["C", 0.5, 0.3333, 0.2437], ["C", 0.6667, 0.6667, 0.2437], ["C", 0.8333, 0.0, 0.2437], ["C", 0.6667, 0.1667, 0.2437], ["C", 0.8333, 0.5, 0.2437], ["C", 0.0, 0.8333, 0.2437], ["C", 0.0, 0.3333, 0.2437], ["H", 0.1667, 0.6667, 0.2681], ["H", 0.3333, 0.0, 0.2681], ["H", 0.1667, 0.1667, 0.2681], ["H", 0.3333, 0.5, 0.2681], ["H", 0.5, 0.8333, 0.2681], ["H", 0.5, 0.3333, 0.2681], ["H", 0.6667, 0.6667, 0.2681], ["H", 0.8333, 0.0, 0.2681], ["H", 0.6667, 0.1667, 0.2681], ["H", 0.8333, 0.5, 0.2681], ["H", 0.0, 0.8333, 0.2681], ["H", 0.0, 0.3333, 0.2681], ["Ta", 0.9156, 0.7236, 0.8788], ["O", 0.1569, 0.8457, 0.9618], ["Hf", 0.1332, 0.9801, 0.9354], ["O", 0.9292, 0.059, 0.8442], ["O", 0.0088, 0.4832, 0.6632], ["O", 0.5693, 0.1842, 0.7789], ["Hf", 0.3388, 0.5019, 0.7542], ["O", 0.8085, 0.6473, 0.7139], ["O", 0.5692, 0.2874, 0.8363], ["O", 0.258, 0.6355, 0.8425], ["O", 0.7734, 0.0206, 0.8995], ["O", 0.2164, 0.4853, 0.7164], ["O", 0.6663, 0.8488, 0.9631], ["O", 0.0494, 0.2202, 0.9046], ["O", 0.7269, 0.7051, 0.9033], ["Hf", 0.4863, 0.7729, 0.6962], ["O", 0.6757, 0.5483, 0.8583], ["O", 0.4421, 0.5392, 0.8393], ["O", 0.598, 0.4143, 0.729], ["O", 0.6777, 0.3439, 0.6616], ["Ta", 0.0938, 0.9406, 0.7658], ["O", 0.5007, 0.5094, 0.9631], ["O", 0.3293, 0.1357, 0.6626], ["O", 0.0129, 0.0198, 0.9632], ["O", 0.4521, 0.1331, 0.7191], ["O", 0.5304, 0.6482, 0.7284], ["O", 0.6475, 0.7054, 0.794], ["Hf", 0.6128, 0.9296, 0.9282], ["O", 0.6342, 0.8057, 0.8508], ["O", 0.0971, 0.7338, 0.882], ["Hf", 0.4709, 0.7646, 0.8203], ["O", 0.5847, 0.3264, 0.9062], ["O", 0.3467, 0.6386, 0.7846], ["O", 0.6732, 0.8529, 0.6625], ["O", 0.8123, 0.6499, 0.9631], ["O", 0.1438, 0.8343, 0.6625], ["Hf", 0.0968, 0.5498, 0.8741], ["O", 0.4754, 0.9694, 0.6617], ["O", 0.8975, 0.3489, 0.8962], ["O", 0.141, 0.8488, 0.7945], ["O", 0.8529, 0.1715, 0.6597], ["O", 0.9093, 0.534, 0.8478], ["O", 0.5613, 0.0681, 0.9072], ["O", 0.9041, 0.7805, 0.8361], ["O", 0.8836, 0.9212, 0.7157], ["O", 0.1776, 0.5129, 0.9117], ["O", 0.7357, 0.5125, 0.7915], ["O", 0.1676, 0.3258, 0.6606], ["Hf", 0.6618, 0.488, 0.6857], ["O", 0.0489, 0.3609, 0.8476], ["O", 0.9746, 0.0006, 0.7838], ["Ta", 0.4834, 0.154, 0.9314], ["O", 0.9078, 0.7429, 0.7658], ["O", 0.5065, 0.0127, 0.962], ["Hf", 0.9937, 0.3323, 0.9363], ["O", 0.3527, 0.6834, 0.964], ["Ta", 0.8229, 0.0275, 0.6922], ["Hf", 0.3277, 0.9736, 0.6909], ["O", 0.8313, 0.6574, 0.6594], ["Hf", 0.5643, 0.4616, 0.8194], ["O", 0.7462, 0.1961, 0.8523], ["Hf", 0.3482, 0.5397, 0.9358], ["Ta", 0.4702, 0.2378, 0.7532], ["Hf", 0.6928, 0.6189, 0.7551], ["O", 0.35, 0.8203, 0.7128], ["Hf", 0.731, 0.3693, 0.8716], ["O", 0.0274, 0.528, 0.7914], ["O", 0.1346, 0.9097, 0.7212], ["Hf", 0.9486, 0.6492, 0.8045], ["O", 0.179, 0.3557, 0.778], ["O", 0.8367, 0.1724, 0.9616], ["O", 0.9948, 0.8934, 0.9009], ["O", 0.9929, 0.4852, 0.9624], ["O", 0.9555, 0.2157, 0.7119], ["O", 0.3523, 0.6594, 0.6616], ["Ta", 0.911, 0.1714, 0.8742], ["O", 0.4324, 0.924, 0.8301], ["O", 0.4849, 0.7325, 0.9072], ["Hf", 0.1531, 0.469, 0.81], ["O", 0.2723, 0.129, 0.764], ["Hf", 0.6694, 0.5203, 0.9333], ["Ta", 0.5614, 0.6386, 0.8779], ["Ta", 0.0735, 0.3791, 0.6883], ["O", 0.9705, 0.9796, 0.6615], ["O", 0.4671, 0.4225, 0.7739], ["O", 0.8341, 0.5469, 0.9039], ["O", 0.5151, 0.5037, 0.662], ["O", 0.1798, 0.3631, 0.9619], ["O", 0.3322, 0.1553, 0.9628], ["Hf", 0.815, 0.9038, 0.815], ["O", 0.4567, 0.4791, 0.9056], ["O", 0.3129, 0.0715, 0.9094], ["Hf", 0.9662, 0.8213, 0.6912], ["O", 0.6663, 0.9683, 0.8038], ["Hf", 0.5962, 0.1046, 0.8191], ["O", 0.6405, 0.3335, 0.9615], ["O", 0.6535, 0.9704, 0.7118]]}, "definitions": "The barrier for holes is the channel's valence edge less the insulator's, and that for electrons is the insulator's conduction edge less the channel's. By our own rule, the glass's valence edge passes over one filled level for every 20 anions, which in oxides usually puts it 0.2 to 0.7 eV under the highest, and with nitrogen can put it further. Its conduction edge passes over up to as many empty levels that are spread over fewer than ten atoms.", "run_times": ["r²SCAN and HSE06 on the channel's crystal (8 atoms): 8 s on 16 vCPUs (Intel Xeon).", "melt, quench and vibrations of the glass with PET-MAD, 6 runs (104 atoms): 1,465 to 3,469 s each on 4 vCPUs (AMD EPYC, Intel Xeon).", "r²SCAN relaxation of the glass in the DFT code, 6 runs (104 atoms): 164 to 480 s each on 16 vCPUs (AMD EPYC).", "levels of the glass in the DFT code, once with HSE06 and twice with dielectric-dependent PBE0, 6 runs (104 atoms): 425 to 805 s each on 16 vCPUs (AMD EPYC, Intel Xeon).", "melt and quench of the insulator on the channel with PET-MAD, 10 runs (265 atoms): 1,236 to 1,902 s each on 16 vCPUs (AMD EPYC).", "r²SCAN relaxation of the stack in the DFT code, 10 runs (361 atoms): 181 to 518 s each on 16 vCPUs (AMD EPYC)."]}